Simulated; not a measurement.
{"formula": "LaCeH2I4", "space_group": "P-6m2", "property": "orbital make-up of the electronic states", "method": {"name": "r²SCAN+rVV10, with Löwdin's projections of the states", "program": "our DFT code", "known_error": "In our tests on 61 crystals, our DFT code and VASP agreed within 0.05 eV on a centre and 1 point on a share nine times in ten, but another choice of orbitals often changes a share by 10 to 60% of itself, and typically moves a centre by 0.1 eV, or by 0.3 for an early metal's d and 0.7 for a metal's p."}, "notes": ["Our DFT code projects the states on free atoms' orbitals, made orthogonal by Löwdin's method, and our own script averages over energy, so counts and shares are approximate.", "A shell's centre is the mean energy of the middle 80% of its filled states, over all its element's atoms, and its marks are the means around their 10% and 90% points. Its count includes its share of the bonds, so a formally empty shell has one too.", "The shares of the highest filled and the lowest empty state are means over any states that are degenerate with them. Those within 0.3 eV can differ, since a flatter band nearby can outweigh that state.", "The rest of the states lies in shells that aren't named, such as most elements' outer s, or in no orbital, as between the atoms. Most metals' empty p shells aren't projected on, so their neighbours' counts and shares take in part of that weight.", "The d shells of La and Ce are wide enough to take in part of the neighbours' states, so their weight in the filled states can be too high.", "The f shell of La is empty in the free atom, so its count is mixed in from other states, and its weight in the filled states depends much on the projection.", "These states are calculated without spin–orbit coupling, which would split Ce 4f and I 5p.", "The remaining notes are on the crystal's structure and ground state.", "r²SCAN leaves the 4f electron of trivalent Ce at the Fermi level, which can make an insulator a metal. A partly filled 4f shell has several states in r²SCAN, and a calculation can end in one that is up to 0.1 eV per atom above the lowest.", "The ground state leaves out spin–orbit coupling, which may narrow its gap.", "r²SCAN+rVV10 can choose the wrong magnetic order, or give one to a crystal that really has none."], "caution": "The crystal's structure or ground state is in some doubt; see the notes after the results.", "structure": {"cell": {"a": 4.19, "c": 15.526}, "sites": [["La", "1a", 0, 0, 0], ["Ce", "1b", 0, 0, 0.5], ["H", "1c", "1/3", "2/3", 0], ["H", "1f", "2/3", "1/3", 0.5], ["I", "2h", "1/3", "2/3", 0.3611], ["I", "2i", "2/3", "1/3", 0.1411]], "relaxed_in": "r²SCAN+rVV10", "starting_structure": "a calculated one from the Open Quantum Materials Database"}, "values": {"filled_shells": {"La 5d": {"electrons_per_atom": 1.9, "centre_eV": null, "lower_mark_eV": null, "upper_mark_eV": -2.1}, "La 4f": {"electrons_per_atom": 0.2, "centre_eV": -2.39, "lower_mark_eV": -3.5, "upper_mark_eV": -1.9}, "Ce 5d": {"electrons_per_atom": 1.9, "centre_eV": null, "lower_mark_eV": null, "upper_mark_eV": -2.1}, "Ce 4f": {"electrons_per_atom": 1.2, "centre_eV": -0.27, "lower_mark_eV": -2.3, "upper_mark_eV": 0.0}, "H 1s": {"electrons_per_atom": 1.2, "centre_eV": -3.21, "lower_mark_eV": -4.6, "upper_mark_eV": -2.0}, "I 5p": {"electrons_per_atom": 5.2, "centre_eV": -2.91, "lower_mark_eV": -4.2, "upper_mark_eV": -2.1}}, "shares_within_0.3_eV_of_the_valence_band_top_percent": {"Ce 4f": 96, "I 5p": 2, "Ce 5d": 2}, "shares_within_0.3_eV_of_the_conduction_band_bottom_percent": {"Ce 4f": 96, "Ce 5d": 2, "I 5p": 1}, "shares_of_the_highest_filled_state_percent": {"Ce 4f": 98, "Ce 5d": 1, "I 5p": 1}, "shares_of_the_lowest_empty_state_percent": {"Ce 4f": 97, "Ce 5d": 2, "the rest": 1}, "other_spins_edge_below_the_valence_band_top_eV": 1.61, "other_spins_edge_above_the_conduction_band_bottom_eV": 0.71, "top_and_bottom_have_opposite_spins": false}, "ground_state": {"method": "r²SCAN+rVV10", "program": "our DFT code", "energy_above_hull_meV_per_atom": 4, "magnetic_order": "ferromagnetic", "kind_of_order_is_decided_in_this_method": false}, "notes_on_the_results": {"notes": ["Part of La 5d lies far down, among the s bands, which pull its lower mark down to −8.8 eV, and can pull its centre too, which comes out at −3.28 eV, so neither is given as a value.", "Part of Ce 5d lies far down, among the s bands, which pull its lower mark down to −8.8 eV, and can pull its centre too, which comes out at −3.25 eV, so neither is given as a value.", "Energies are from the valence-band top, and states are counted down to −12 eV, or −17 for La 5d, Ce 5d and I 5p. A shell may have gaps between its marks, so its centre is a mean and needn't be a level. Weight in a distant band can pull a mark far out, and the centre too.", "The remaining notes are on the crystal's structure and ground state.", "A distortion to a lower symmetry shifts atoms by up to 0.01 Å, which is averaged out in the structure that is given.", "Beside the open 4f shell of trivalent Ce, the gap in r²SCAN+rVV10 usually opens at the 4f levels, and one of this size was typically a third of HSE06's in our tests."]}, "run_times": {"this_property": ["Our DFT code, r²SCAN+rVV10 single point with density of states (16 atoms, 7×7×7 k-mesh, 13×13×13 k-mesh for the density of states, spin-polarised): 26 min on 16 vCPUs (Intel Xeon)."]}}